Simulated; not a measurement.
{"formula": "InSnF3", "space_group": "Cm", "property": "shifts of the vibrations at Γ with pressure", "method": {"name": "harmonic modes at Γ, from force constants by displacements in r²SCAN+rVV10, in cells with 2% less and more volume, with the shape and atoms relaxed", "program": "The DFT code, with our own scripts for the modes and their slopes", "known_error": "In our tests on 14 insulators without moments, half of 62 measured slopes, all under 10 cm⁻¹ per GPa, were met within 0.4, and nine in ten within 1.1."}, "notes": ["A Grüneisen parameter is −d ln ν/d ln V, and a slope is that times the frequency over the bulk modulus, both at zero pressure and 0 K.", "In our tests, two codes' Grüneisen parameters differed by up to 0.15 for lines above 170 cm⁻¹, and mostly by up to 0.4 for those from 90 to 150, and none under 90 was compared. For a line near 90 cm⁻¹ that pressure softens fast, they were −5.9 and −4.4.", "Polar modes are taken at their transverse frequencies.", "The cell's angles change too, so the axes' changes needn't add up to the volume's.", "Wavevectors q are in the reciprocal axes of the conventional cell.", "The values leave out spin–orbit coupling.", "The remaining notes are on the crystal's structure and ground state.", "The gap of a halide in r²SCAN+rVV10 is typically 25 to 35% too narrow, by our tests."], "caution": "Some of these results are doubtful; see the notes after them.", "values": {"highest_mode_slope_cm-1_per_GPa": -20.0, "highest_mode_gruneisen_parameter": -0.46, "least_gruneisen_parameter_of_modes_from_50_cm-1": -0.49, "modes": [{"frequency_cm-1": 59, "symmetry": "A″", "allowed_in": "Raman and infrared", "gruneisen_parameter": 1.8, "slope_cm-1_per_GPa": 11.4, "kinetic_energy_and_motion": "Sn 57%, In 38%"}, {"frequency_cm-1": 69, "symmetry": "A′", "allowed_in": "Raman and infrared", "gruneisen_parameter": 1.5, "slope_cm-1_per_GPa": 11.5, "kinetic_energy_and_motion": "In 47%, F 37%, Sn 16%"}, {"frequency_cm-1": 99, "symmetry": "A′", "allowed_in": "Raman and infrared", "gruneisen_parameter": 1.0, "slope_cm-1_per_GPa": 10.5, "kinetic_energy_and_motion": "F 46%, Sn 30%, In 24%"}, {"frequency_cm-1": 119, "symmetry": "A″", "allowed_in": "Raman and infrared", "gruneisen_parameter": 0.7, "slope_cm-1_per_GPa": 9.5, "kinetic_energy_and_motion": "F 77%, In 22%"}, {"frequency_cm-1": 124, "symmetry": "A′", "allowed_in": "Raman and infrared", "gruneisen_parameter": 0.2, "slope_cm-1_per_GPa": 2.3, "kinetic_energy_and_motion": "F 68%, In 24%"}, {"frequency_cm-1": 185, "symmetry": "A′", "allowed_in": "Raman and infrared", "gruneisen_parameter": 0.44, "slope_cm-1_per_GPa": 8.9, "kinetic_energy_and_motion": "F 71%, Sn 16%"}, {"frequency_cm-1": 203, "symmetry": "A″", "allowed_in": "Raman and infrared", "gruneisen_parameter": 1.68, "slope_cm-1_per_GPa": 37.2, "kinetic_energy_and_motion": "F 99%"}, {"frequency_cm-1": 217, "symmetry": "A′", "allowed_in": "Raman and infrared", "gruneisen_parameter": 0.53, "slope_cm-1_per_GPa": 12.6, "kinetic_energy_and_motion": "F 80%"}, {"frequency_cm-1": 254, "symmetry": "A′", "allowed_in": "Raman and infrared", "gruneisen_parameter": 0.63, "slope_cm-1_per_GPa": 17.6, "kinetic_energy_and_motion": "F 74%, Sn 25%"}, {"frequency_cm-1": 345, "symmetry": "A″", "allowed_in": "Raman and infrared", "gruneisen_parameter": 0.42, "slope_cm-1_per_GPa": 15.9, "kinetic_energy_and_motion": "F 100%; stretches Sn–F"}, {"frequency_cm-1": 350, "symmetry": "A′", "allowed_in": "Raman and infrared", "gruneisen_parameter": -0.49, "slope_cm-1_per_GPa": -18.9, "kinetic_energy_and_motion": "F 94%; stretches Sn–F"}, {"frequency_cm-1": 400, "symmetry": "A′", "allowed_in": "Raman and infrared", "gruneisen_parameter": -0.46, "slope_cm-1_per_GPa": -20.0, "kinetic_energy_and_motion": "F 91%; stretches Sn–F"}], "bulk_modulus_GPa": 9.2, "percent_change_of_axes_for_1_percent_of_volume": {"a": 0.4, "b": 0.31, "c": 0.15}}, "structure": {"cell": {"a": 8.89, "b": 4.154, "c": 6.189, "beta": 122.66}, "sites": [["In", "2a", 0, 0, 0], ["Sn", "2a", 0.4859, 0, 0.4767], ["F", "2a", 0.0701, 0, 0.64], ["F", "2a", 0.5484, 0, 0.8588], ["F", "2a", 0.7519, 0, 0.5947]], "relaxed_in": "r²SCAN+rVV10", "starting_structure": "a calculated one, made by putting other elements into a structure from the Materials Project or the Crystallography Open Database and relaxing it with the learned potential PET-OMat"}, "ground_state": {"method": "r²SCAN+rVV10", "program": "dft", "energy_above_hull_meV_per_atom": 97, "magnetic_order": "none"}, "notes_on_the_results": {"notes": ["Its harmonic spectrum, by frozen waves, has a mode of 31i cm⁻¹ at q = (0, 1/2, 1/2), so the crystal may distort at 0 K, and all of this is for the undistorted structure.", "The remaining notes are on the crystal's structure and ground state.", "The crystal's relaxation began in space group P1 with 5 atoms in the primitive cell, and ended within 0.03 Å of the higher symmetry of space group Cm."]}, "run_times": {"this_property": ["r²SCAN+rVV10 relaxation in a fixed cell, 11 runs (5 atoms, 432 k-points): from 9 s (1 step) to 19 s (5 steps) on 16 vCPUs (AMD EPYC), summing to 2.8 min.", "r²SCAN+rVV10 finite-difference Γ-point phonons with their ground state, 2 runs (5 atoms, 168 k-points): 91 s to 1.9 min each on 16 vCPUs (Intel Xeon).", "r²SCAN+rVV10 finite-difference Γ-point phonons with their ground state (5 atoms, 168 k-points): 52 s on 16 vCPUs (AMD EPYC).", "Together these used 1.9 vCPU-hours."]}}